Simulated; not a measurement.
{"subject": "Segregation of Cu in place of Al to the coincidence interface of IrAl(110) with O-terminated α-quartz SiO2(0001)", "series": ["Guests in place of Al at the coincidence interface of IrAl(110) with O-terminated α-quartz SiO2(0001), in which the guest changes", "Cu in place of Al at the interfaces of IrAl (CsCl type), in which the other material or the faces that meet changes"], "method": "Plane-wave PAW r²SCAN, at a cutoff of 570 eV, with no spin–orbit coupling, zero-point energy or entropy. The periodic cell has 228 sites and one guest for every 1.27 nm² of the interface, 8.5 Å from its images. Its size is fixed, and its second interface, whose atoms are held, is 12.9 Å away across the IrAl. The learned potential PET-MAD proposed forms at the interface from 68 starts. r²SCAN relaxed 7 of those forms, mostly the likeliest to be lowest. The perfect crystal, in a cell of 128 sites, was searched likewise. Throughout, the perfect crystal included, the guest replaces one Al atom. It may prefer another sort of site, which isn't compared here. A guest beside a vacancy wasn't tried, and a large one may lie lower there. Nor was it tried on the sites of the SiO2 or inside that, where it may lie lower. Relaxations ran to 0.015 eV/Å, looser than the program's default, on 3 k-points with a Gaussian smearing of 0.25 eV. Each energy is a single point on 19 k-points, at a smearing of 0.15 eV, with a search for lower electronic states, extrapolated to no smearing. In those the program solves a few k-points and interpolates to the rest, which isn't its default, and the search's trials take a coarser mesh. The other cells' meshes are about as dense. The other methods are such single points on r²SCAN's lowest structures, scaled to their own volume of IrAl: PBEsol (510 eV, lengths × 0.9984) and RPBE (510 eV, lengths × 1.0128). Neighbours are an element's atoms up to 1.25 times as far as its nearest. A segregation energy is a form's energy less that of the guest's lowest form in the perfect crystal, so a negative one means that the interface binds it. Whether the guest would dissolve or precipitate isn't tested.", "known_errors": "In our tests on 6 cases at interfaces, twice the area moved the lowest segregation energy by 0.04 eV on average (8% of the mean size, and at most 0.11 eV), and the change in the work of separation by 0.07 eV on average (8% of the mean size, and at most 0.18 eV). Harder searches on other potentials found a form over 0.05 eV lower, in the bulk or at the interface, in none of 20 random cases, and on the faces in 4 of 20. None of those tests had a compound wire or SiO2. Perfect IrAl is barely stable against vacancies, and in r²SCAN slightly unstable. ", "lab_check": "Too few measurements could be compared to pass or fail our segregation energies at interfaces. Against the only one, a loosely measured enthalpy at Al's interface with Al₂O₃, r²SCAN bound the guest too weakly, by 57% of the measured size.", "clean_interface": {"method": "r²SCAN", "surface_cells_of_wire_and_partner": [10, 6], "angle_between_their_shortest_lattice_vectors_deg": 0.0, "wire_strain_percent": 0, "partner_principal_strains_percent": [1.4, -0.6], "wire_thickness_A": 12.9, "partner_thickness_A": 11.5, "wire_atoms_in_a_full_layer": 20, "wire_atoms_added_at_the_interface": 6, "wires_outer_layers": [{"atoms": 6, "spacing_from_the_partners_first_layer_A": 0.51}, {"atoms": 20, "spacing_from_the_partners_first_layer_A": 2.4}], "pairs_across_the_interface": {"Al-O": {"shortest_A": 1.7, "within_2.24_A": {"pairs_per_nm2": 14.2, "mean_A": 1.84}}, "Al-Si": {"shortest_A": 3.0}, "Ir-O": {"shortest_A": 3.05}, "Ir-Si": {"shortest_A": 4.02}}, "work_of_separation_J_m2": 6.38, "parted_face": "The faces keep the interface's own arrangement or number of atoms, so they aren't both perfect.", "work_of_adhesion_against_a_perfect_face_J_m2": 5.23, "work_of_parting_one_layer_within_the_wire_J_m2": 3.75, "bonds_that_the_partners_bare_face_formed_A": {"O-O": [1.61, 1.61, 1.61, 1.61, 1.62, 1.62]}, "partner": "Every layer of it has distorted, by 0.19 to 1.0 Å.", "found_by": "learned potentials' searches over translations and the number of the wire's formula units, with the lowest forms relaxed in r²SCAN. The orientation and termination were chosen, and the interface was kept sharp.", "antisites": "The clean interface already has Ir on sites of the crystal's Al (1.3 to 1.4 Å from the plane). Sites here are named by their atoms in the clean cell. So a guest or vacancy in such an atom's place is really on the other sublattice, and its binding includes that antisite's removal, while the other element in its place restores the crystal's order."}, "doubts": ["Some of these results are doubtful; see the notes after them."], "in_the_perfect_crystal": [{"form": "in place of Al", "r²SCAN": {"site_without_the_guest": {"neighbours": "8 Ir at a mean 2.59 Å and 6 Al at a mean 2.99 Å", "Voronoi_volume_A3": 13.4}, "guest_to_neighbours_A": {"Ir": [2.62, 2.62, 2.62, 2.62, 2.62, 2.62, 2.62, 2.62], "Al": [2.95, 2.95, 2.95, 2.95, 2.95, 2.95]}, "guest_Voronoi_volume_A3": 13.6, "largest_move_of_the_host_A": 0.04, "guest_Bader_charge_e": 0.28}}], "at_the_interface": [{"form": "in place of Al, 1.6 Å from the plane (the roomiest site)", "such_places_per_nm2": 0.79, "r²SCAN": {"site_without_the_guest": {"neighbours": "6 Ir at a mean 2.60 Å and 5 Al at a mean 3.03 Å", "Voronoi_volume_A3": 17.4}, "guest_to_neighbours_A": {"Ir": [2.54, 2.59, 2.61, 2.62, 2.74, 2.78], "Al": [2.69, 2.91, 3.01, 3.09, 3.19], "O": [3.45, 3.47, 3.65]}, "guest_Voronoi_volume_A3": 17.4, "largest_move_of_the_host_A": 0.12, "guest_Bader_charge_e": 0.17, "segregation_energy_eV": 0.84}}, {"form": "in place of Al, 1.6 Å from the plane", "such_places_per_nm2": 0.79, "r²SCAN": {"site_without_the_guest": {"neighbours": "6 Ir at a mean 2.61 Å, 5 Al at a mean 2.99 Å and 3 O at a mean 3.65 Å", "Voronoi_volume_A3": 17.2}, "guest_to_neighbours_A": {"Ir": [2.59, 2.6, 2.61, 2.69, 2.73, 2.74], "Al": [2.68, 2.75, 3.05, 3.07, 3.15], "O": [3.35, 3.39, 3.8]}, "guest_Voronoi_volume_A3": 17.1, "largest_move_of_the_host_A": 0.11, "guest_Bader_charge_e": 0.17, "segregation_energy_eV": 0.86}}, {"form": "in place of Al, 1.1 Å from the plane", "such_places_per_nm2": 0.79, "r²SCAN": {"site_without_the_guest": {"neighbours": "1 O at a mean 1.93 Å and 7 Ir at a mean 2.82 Å", "Voronoi_volume_A3": 15.6}, "guest_to_neighbours_A": {"O": [2.38], "Ir": [2.57, 2.64, 2.65, 2.72, 2.78, 2.83, 2.91], "Al": [2.69, 3.03, 3.18, 3.25]}, "guest_Voronoi_volume_A3": 15.7, "largest_move_of_the_host_A": 0.22, "guest_Bader_charge_e": 0.4, "segregation_energy_eV": 1.45}}, {"form": "in place of Al, 1.1 Å from the plane", "such_places_per_nm2": 0.79, "r²SCAN": {"site_without_the_guest": {"neighbours": "1 O at a mean 1.96 Å, 7 Ir at a mean 2.86 Å and 3 Al at a mean 3.00 Å", "Voronoi_volume_A3": 16.0}, "guest_off_that_site_A": 0.33, "guest_to_neighbours_A": {"O": [2.44], "Ir": [2.58, 2.61, 2.67, 2.7, 2.81, 2.82, 3.17], "Al": [2.63, 2.91, 3.15, 3.16]}, "guest_Voronoi_volume_A3": 15.9, "largest_move_of_the_host_A": 0.21, "guest_Bader_charge_e": 0.37, "segregation_energy_eV": 1.49}}, {"form": "in place of Al, 0.9 Å from the plane", "such_places_per_nm2": 0.79, "r²SCAN": {"site_without_the_guest": {"neighbours": "1 O at a mean 1.89 Å and 5 Ir at a mean 2.73 Å", "Voronoi_volume_A3": 16.0}, "guest_off_that_site_A": 0.49, "guest_to_neighbours_A": {"O": [2.48], "Ir": [2.55, 2.6, 2.6, 2.65, 2.74, 2.84], "Al": [2.68, 2.86, 3.08, 3.2]}, "guest_Voronoi_volume_A3": 15.8, "largest_move_of_the_host_A": 0.29, "guest_Bader_charge_e": 0.33, "segregation_energy_eV": 1.64}}, {"form": "in place of Al, 1.0 Å from the plane", "such_places_per_nm2": 0.79, "r²SCAN": {"site_without_the_guest": {"neighbours": "1 O at a mean 1.91 Å and 7 Ir at a mean 2.84 Å", "Voronoi_volume_A3": 15.5}, "guest_to_neighbours_A": {"O": [2.28], "Ir": [2.6, 2.62, 2.65, 2.66, 2.83, 2.88, 3.15], "Al": [2.75, 3.03, 3.15, 3.2]}, "guest_Voronoi_volume_A3": 15.7, "largest_move_of_the_host_A": 0.22, "guest_Bader_charge_e": 0.43, "segregation_energy_eV": 1.65}}, {"form": "in place of Al, 0.7 Å from the plane, towards the SiO2 (the tightest site)", "such_places_per_nm2": 0.79, "r²SCAN": {"site_without_the_guest": {"neighbours": "3 O at a mean 1.92 Å", "Voronoi_volume_A3": 12.3}, "guest_to_neighbours_A": {"O": [1.89, 2.14], "Ir": [2.53, 2.61, 2.7]}, "guest_Voronoi_volume_A3": 13.7, "largest_move_of_the_host_A": 0.37, "guest_Bader_charge_e": 0.75, "segregation_energy_eV": 2.82}}], "lowest_form": {"segregation_energy_eV": {"r²SCAN": 0.84, "PBEsol": 0.77, "RPBE": 0.66}, "agreement": "The methods agree on the sign. In r²SCAN, PBEsol and RPBE the guest prefers the bulk. They span 0.18 eV, or 21% of the largest."}, "cohesion": {"method": "The cell is parted between its two materials by 13 Å of vacuum, with a dipole correction, and relaxed. The change in the work of separation is the guest's energy on the faces less that in its lowest form at the interface (Rice and Wang's measure), so a positive one strengthens it and a negative one embrittles it. This is ideal brittle parting, with no plasticity, and it matters only as far as the guest gathers there. r²SCAN relaxed 6 of the potential's forms on the faces. The two materials stay joined at the cell's second interface.", "lab_check": "This sort missed its lab check, of the sign of a guest's effect on adhesion. With the guest in the lowest form that counted on either face, r²SCAN (in some cases r²SCAN+rVV10) had the right sign in 12 of 13 cases where it lowers a measured adhesion, and in 6 of 11 where it raises one (3 of 11 before we found values on oxides' faces unsound, and stopped counting them). With the guest kept on the wire's face those were 9 of 13 and 9 of 11. Most of the measurements are loose, and a bare face can be far more reactive than a real one.", "doubts": ["The bare oxygen-rich face is far more reactive than a real one, and the lowest way of pairing its oxygens wasn't searched for.", "Some of these results are doubtful; see the notes after them."], "with_the_guest_on_the_face_of_the_wire": {"form": "0.4 Å beneath the outermost plane of the face of IrAl, though open to the vacuum, with one Al site left empty 2.5 Å away", "r²SCAN": {"site_without_the_guest": {"neighbours": "2 Ir at a mean 2.40 Å and 2 Al at a mean 2.83 Å"}, "guest_off_that_site_A": 2.49, "guest_to_neighbours_A": {"Al": [2.37, 2.43, 2.51], "Ir": [2.59, 2.86]}, "largest_move_of_the_host_A": 0.23, "guest_Bader_charge_e": -0.54, "change_in_work_function_eV": 0.14, "segregation_energy_eV": -0.31}, "change_in_work_of_separation_eV_per_guest": {"r²SCAN": -1.15, "PBEsol": -1.11, "RPBE": -1.21}, "at_this_coverage": {"r²SCAN": {"J_m2": -0.15, "percent_of_the_clean_work": -2.3}}, "agreement": "The methods agree on the sign. In r²SCAN, PBEsol and RPBE it lowers the work of this parting, which may not be the easiest. They span 0.10 eV, or 8% of the largest."}, "with_the_guest_on_the_face_of_the_other_material": "No value is given. That parting may be the easier one.", "notes_on_the_results": {"doubts": ["The clean IrAl parts more easily within itself, so this isn't where the joint would break, and its own atoms may also gain by staying on the other face.", "So its faces are metastable, and the value of a guest that disturbs them is unsure by up to about 1.8 eV."]}}, "structure": {"about": "The lowest form at the interface, relaxed in r²SCAN, in Å, from the guest outwards. The interface is normal to z.", "cell": [[0.0, 8.467, 0.0], [-14.968, 0.0, 0.0], [-0.551, -0.964, 24.381]], "atoms": "Cu 0.00 0.00 0.00; Ir -1.44 2.06 -0.35; Ir -1.54 -2.06 -0.23; Ir 1.43 -2.17 -0.31; Ir 1.41 2.19 -0.26; Al 0.18 -2.02 1.77; Ir 1.46 0.02 -2.32; Ir -1.52 0.02 -2.33; Al 2.89 -0.15 0.31; Al -2.99 -0.03 0.36; Al -0.07 -2.09 -2.27; Al -0.01 2.13 -2.37; O 0.73 -1.18 3.15; O 2.67 0.39 2.19; O -2.87 0.51 2.19; Al -2.63 2.30 1.77; Si 1.80 -0.07 3.53; Al 3.00 2.11 1.73; Al -0.18 4.16 0.39; Al 2.96 2.11 -2.24; Al 2.95 -2.08 -2.33; Al -3.02 -2.06 -2.29; Al -3.06 2.13 -2.24; O -0.16 -3.75 2.22; Al -0.04 0.01 -4.38; O 1.06 1.26 4.08; O -1.92 2.96 3.19; Ir 4.44 -2.12 -0.30; Ir 4.47 2.08 -0.24; Ir -4.51 -2.05 -0.28; Si -3.49 -0.11 3.61; Ir -4.57 2.10 -0.17; Ir 4.49 0.02 -2.30; Ir -1.54 4.25 -2.30; Ir 1.45 4.25 -2.36; Ir -4.56 0.05 -2.28; Ir 1.45 -2.11 -4.43; Al 2.92 -4.20 -0.17; Ir 1.47 2.12 -4.44; Ir -1.54 -2.11 -4.43; Ir -1.54 2.13 -4.43; Ir -2.99 -4.21 0.04; O -2.34 -0.61 4.64; Al 2.96 0.01 -4.35; Al -3.04 0.02 -4.34; O 2.85 -0.56 4.66; O -1.71 -3.09 4.23; O 3.37 3.09 3.07; O -4.49 -1.28 3.22; Si -0.92 -4.33 3.59; Si 0.75 2.29 5.29; O 0.23 3.66 4.63; Si -1.84 -1.97 5.38; Al -0.05 4.25 -4.39; O -4.26 1.15 4.26; Ir 6.13 0.02 0.11; Ir -6.19 -0.02 0.09; O 3.56 -3.01 4.11; Al 5.65 -1.97 1.81; Al -5.79 -1.54 2.09; O -0.40 -1.75 6.08; O -0.39 1.70 6.28; Ir 4.43 4.24 -2.32; Si 3.31 -1.96 5.31; Ir -4.51 4.26 -2.26; Ir 4.45 2.13 -4.41; Ir 4.46 -2.11 -4.41; Ir -4.53 -2.10 -4.39; Ir -4.53 2.15 -4.39; Ir 1.46 0.00 -6.50; Ir -1.54 0.02 -6.51; Al 5.97 -2.10 -2.26; Al 5.96 2.16 -2.29; Al -6.04 -2.09 -2.24; Al 2.95 4.25 -4.38; O 5.73 -1.30 3.38; Al -6.03 2.17 -2.23; Al -3.03 4.25 -4.35; Al -0.06 -2.10 -6.55; Al -0.03 2.13 -6.55; O 5.38 -3.77 2.31; O 2.10 2.54 6.14; Al 5.72 4.13 0.54; O 2.14 -2.51 6.28; Si 4.41 -4.27 3.56; Al -5.72 -4.16 0.58; O -5.81 -3.46 2.34; O -2.90 2.53 6.07; Al -6.80 1.41 2.03; Si -4.34 2.30 5.38; Al 5.93 0.02 -4.37; Al -6.00 0.02 -4.36; Al 2.95 -2.10 -6.53; Si 0.74 -2.33 7.07; Al 2.94 2.14 -6.54; Al -3.03 -2.09 -6.53; O 5.99 1.10 4.37; Al -3.04 2.14 -6.54; O -2.89 -2.47 6.51; Si -1.77 1.97 7.08; O -6.95 -0.09 3.04; O -4.82 3.67 4.64; Ir 7.39 -2.32 -0.14; Ir 7.42 2.33 -0.20; Ir 7.43 0.04 -2.36; Ir 4.45 0.02 -6.48; Si 6.75 -0.29 4.07; Ir -4.52 0.02 -6.47; Ir 1.45 4.26 -6.51; Ir -1.53 4.23 -6.51; O 4.66 -1.75 6.18; O -6.76 2.73 3.17; O 5.33 3.63 4.76; O -2.21 0.56 7.74; Si 3.15 1.96 7.22; O 4.60 1.80 6.53; O 2.70 0.51 7.76; Si 5.74 2.25 5.49; Si -6.09 -4.38 3.70; O 0.92 -1.30 8.30; Al 5.97 4.25 -4.35; Al -6.03 4.26 -4.32; O 0.35 -3.77 7.68; Al -0.01 0.01 -8.65; O -5.37 1.81 6.53; O -5.48 -2.09 6.37; Si -4.24 -2.32 7.37; Ir 7.44 4.26 -2.29; Ir 7.45 -2.10 -4.41; Ir 7.45 2.13 -4.41; Ir 4.45 4.25 -6.48; O -1.58 3.05 8.25; Ir 1.45 2.13 -8.60; Ir -4.53 4.26 -6.48; Ir -1.52 -2.11 -8.60; O -6.99 -3.35 4.58; Ir 1.45 -2.12 -8.63; Ir -1.54 2.12 -8.63; Al 5.95 -2.09 -6.51; Al 5.95 2.14 -6.52; Al 2.96 0.02 -8.61; Al -6.01 2.15 -6.50; Si 1.79 -0.12 8.94; Al -6.03 -2.09 -6.53; Al -3.01 -0.02 -8.69; O -7.56 -0.87 5.41; Si -6.97 -2.31 5.82; O -4.14 -1.06 8.38; Si -3.08 0.00 8.98; Si 5.56 -2.28 7.41; O 3.21 2.94 8.51; O 0.83 1.00 9.57; Al -0.04 4.23 -8.71; O 7.10 2.52 6.29; Ir 7.44 0.02 -6.47; Ir 4.45 -2.09 -8.57; Si -0.57 -4.32 8.89; Ir 4.45 2.13 -8.59; Ir -4.54 -2.07 -8.58; Ir -4.52 2.13 -8.60; Al -3.05 4.26 -8.57; Al 2.97 4.23 -8.62; O 4.81 -3.53 8.09; O -4.55 -3.65 8.24; O -1.37 -3.09 9.52; Si -6.75 2.02 7.34; O 7.00 -2.85 6.97; O 5.76 -1.08 8.47; O -2.15 -0.71 10.09; Al 5.96 0.00 -8.59; Al -6.04 0.03 -8.56; O -3.87 1.22 9.66; O 2.74 -0.69 10.12; O 0.29 3.47 10.06; Ir 1.58 0.26 -10.59; Ir -1.43 0.09 -10.64; Ir 7.46 4.25 -6.47; O -7.24 0.67 8.09; O 2.98 -3.31 9.96; Si 4.00 -4.31 9.21; Si 0.49 2.03 10.77; Si -1.99 -2.20 10.71; Al -0.01 -2.18 -10.95; O -6.59 3.16 8.46; Al -0.10 2.24 -11.02; Al 5.95 4.26 -8.56; Al -6.01 4.24 -8.64; Al -3.01 2.02 -10.75; Si 6.72 0.01 9.16; Al 2.92 -2.05 -10.79; O 5.75 1.10 9.85; Ir 4.49 0.13 -10.57; Si 2.94 -2.05 10.97; Ir 7.46 2.16 -8.55; Ir 7.44 -2.10 -8.59; Ir -4.67 0.18 -10.58; Ir 1.57 4.31 -10.64; Ir -1.69 4.46 -10.59; Si -5.64 -4.27 9.24; O -0.75 1.53 11.63; Si -4.51 1.96 10.93; Al 3.19 2.23 -11.35; O -3.36 -2.83 11.20; O 5.05 3.59 10.32; O -4.93 3.44 10.47; O 1.75 2.21 11.81; Al -3.40 -1.91 -11.56; O -1.04 -2.11 12.05; O -6.63 -3.14 9.86; Ir -4.47 4.46 -10.57; Ir 4.54 4.49 -10.57; O 1.75 -2.30 12.05; Al 5.92 2.17 -10.71; Si 5.52 2.21 10.99; Al -6.11 -2.10 -10.83; O -7.37 -0.71 10.33; O 4.32 -1.96 11.84; O -2.93 3.10 -12.17; O -5.73 1.13 11.53; Ir 7.48 0.27 -10.55; Al 5.89 -1.94 -11.37; O 4.41 1.76 12.14; Si -6.92 -2.07 11.01; Al -6.29 2.34 -11.53; O -5.68 -2.13 12.11; Ir 7.38 4.38 -10.57; O 6.88 2.37 11.87; O 6.93 -2.53 12.14"}, "notes_on_the_results": {"doubts": ["In r²SCAN, at the interface, the cell without the guest is magnetic, which may be an artefact."]}, "run_times": ["relaxations with the learned potential PET-MAD, which propose the guest's sites, 3 runs (128 to 228 atoms): 42 to 530 s each on 16 vCPUs (AMD EPYC, Intel Xeon).", "r²SCAN relaxation, 2 runs (128 atoms): 128 to 139 s each on 8 vCPUs (AMD EPYC).", "r²SCAN single point, with a search for lower electronic states, in the DFT code (128 atoms): 34 s on one H200.", "r²SCAN single point, with a search for lower electronic states, in the DFT code (128 atoms): 301 s on 16 vCPUs (AMD EPYC).", "PBEsol stresses of the perfect crystal, for its lattice, in the DFT code (2 atoms): 8 s on 16 vCPUs (AMD EPYC).", "PBEsol single point, with a search for lower electronic states, in the DFT code, 2 runs (128 atoms): 143 to 160 s each on 16 vCPUs (AMD EPYC, AMD EPYC 9755).", "RPBE stresses of the perfect crystal, for its lattice, in the DFT code (2 atoms): 8 s on 16 vCPUs (AMD EPYC).", "RPBE single point, with a search for lower electronic states, in the DFT code (128 atoms): 128 s on 16 vCPUs (AMD EPYC).", "RPBE single point, with a search for lower electronic states, in the DFT code (128 atoms): 27 s on one H200.", "r²SCAN relaxation, 5 runs (228 atoms): 20 to 36 s each on one H100.", "r²SCAN relaxation, 12 runs (228 atoms): 289 to 1,107 s each on 16 vCPUs (AMD EPYC, Intel Xeon, Intel Xeon 6975P-C).", "r²SCAN single point, with a search for lower electronic states, in the DFT code, 5 runs (228 atoms): 117 to 191 s each on one H100.", "r²SCAN single point, with a search for lower electronic states, in the DFT code, 7 runs (228 atoms): 885 to 2,918 s each on 32 vCPUs (AMD EPYC, Intel Xeon).", "PBEsol single point, with a search for lower electronic states, in the DFT code (228 atoms): 430 s on 32 vCPUs (AMD EPYC).", "PBEsol single point, with a search for lower electronic states, in the DFT code, 4 runs (228 atoms): 33 to 40 s each on one H100.", "RPBE single point, with a search for lower electronic states, in the DFT code (228 atoms): 335 s on 32 vCPUs (AMD EPYC).", "RPBE single point, with a search for lower electronic states, in the DFT code, 4 runs (228 atoms): 39 to 60 s each on one H100."]}